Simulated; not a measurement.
{"formula": "Ir2HfSi", "space_group": "Cmcm", "property": "electric field gradients and quadrupole couplings", "method": {"name": "r²SCAN", "program": "dft", "known_error": "These runs use's own PAW data, which differ from the ground state's."}, "notes": ["The gradients are for atoms at rest. Vzz is the tensor's principal value of largest size. A coupling is the size of eQVzz/h, for the isotope's tabulated quadrupole moment Q (Stone, IAEA, INDC(NDS)-0833, 2021).", "Spin–orbit coupling is left out, which can move the gradients at and beside Ir and Hf. In our tests it moved some heavy elements' by next to nothing, and Bi's in Bi₂Se₃ by over half."], "caution": "Some of these results are doubtful; see the notes after them.", "values": {"sites": {"Ir": {"Vzz_1e21_V_per_m2": 16.1, "asymmetry": 0.81, "Vzz_axis": "along a", "isotope": "191Ir", "quadrupole_coupling_size_MHz": 317, "highest_NQR_line_MHz": 175}, "Hf": {"Vzz_1e21_V_per_m2": -5.26, "asymmetry": 0.32, "isotope": "177Hf", "quadrupole_coupling_size_MHz": 429, "highest_NQR_line_MHz": 90.9}, "Si": {"Vzz_1e21_V_per_m2": 0.83, "asymmetry": 0.83}}}, "structure": {"cell": {"a": 3.679, "b": 9.636, "c": 6.909}, "sites": [["Ir", "8f", 0, 0.1385, 0.0467], ["Hf", "4c", 0, 0.4437, 0.25], ["Si", "4c", 0, 0.7262, 0.25]], "relaxed_in": "r²SCAN", "starting_structure": "a calculated one from the Open Quantum Materials Database"}, "ground_state": {"method": "r²SCAN", "program": "dft", "energy_above_hull_meV_per_atom": 23, "magnetic_order": "none"}, "notes_on_the_results": {"notes": ["By Löwdin's projections in the DFT code, Ir's d orbitals hold 8.04 electrons, and dxy + dx²−y² − (dxz + dyz)/2 − dz² is −0.09, with z along the axis of Vzz. These counts move charge from anions to cations, so they compare only between sites with like neighbours, and to about 0.03 electron. A positive imbalance makes Vzz more positive, but uneven p orbitals, which aren't counted, often outweigh it.", "The gradient at Ir is less sure than the known error says.", "At Hf and Si, a coarser mesh of k-points may change the gradient by up to a quarter, or by 0.04 × 10²¹ V/m² where it is small.", "Where the asymmetry is near 1, Vzz's sign and axis say little."]}, "run_times": {"this_property": ["r²SCAN single point with electric field gradients (8 atoms, 3,402 k-points): 3.4 min on 4 vCPUs (Intel Xeon).", "r²SCAN single point with electric field gradients on a coarser k-mesh as a check (8 atoms, 1,728 k-points): 77 s on 4 vCPUs (Intel Xeon).", "r²SCAN single point (8 atoms, 750 k-points): 38 s on 4 vCPUs (AMD EPYC).", "Together these used 21 vCPU-minutes."]}}